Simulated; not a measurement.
{"formula": "CaSn3S4", "space_group": "Cmmm", "property": "band gap", "method": {"name": "HSE06, without phonons or spin–orbit coupling, but for the values that name the coupling", "program": "dft", "known_error": "In our tests HSE06 closed several narrow gaps, of up to 0.3 eV, and an optical one of 0.75 eV. A zero can also be false where the real crystal has a lower symmetry."}, "notes": ["The calculation keeps the crystal's symmetry, so it could miss a gap that needs orbitals or charges to order, or atoms to pair."], "caution": "The crystal's structure or ground state is in some doubt; see the notes after the results.", "structure": {"cell": {"a": 8.225, "b": 11.605, "c": 4.094}, "sites": [["Ca", "2a", 0, 0, 0], ["Sn", "2b", 0.5, 0, 0], ["Sn", "4f", 0.25, 0.25, 0.5], ["S", "4h", 0.2432, 0, 0.5], ["S", "4i", 0, 0.2466, 0]], "relaxed_in": "r²SCAN", "starting_structure": "a calculated one from the Alexandria database"}, "values": {"band_gap_eV": 0.0, "band_gap_with_spin_orbit_eV": 0.0}, "ground_state": {"method": "r²SCAN", "program": "dft", "energy_above_hull_meV_per_atom": 95, "band_gap_eV": 0.0, "band_gap_with_spin_orbit_eV": 0.0, "magnetic_order": "none"}, "notes_on_the_results": {"notes": ["The bands touch, cross or nearly do, so any gap is under 0.05 eV.", "The band edges aren't followed once the gap has closed, so how far the bands overlap or have crossed is unknown.", "When HSE06 is made self-consistent with spin–orbit coupling, any gap is still under 0.05 eV.", "The remaining notes are on the crystal's structure and ground state.", "Another structure of this formula, one from OQMD in space group Pm, lies 37 meV per atom below the crystal.", "The ground state's bands, in r²SCAN, touch or overlap only slightly, and that functional can close a real gap."]}, "run_times": {"this_property": ["HSE06 single point with band energies (8 atoms, 105 k-points, bands at 5 k-points): 18 s on 16 vCPUs (AMD EPYC).", "HSE06+SOC single point with band energies (8 atoms, 105 k-points, bands at 3 k-points): 2.1 min on 16 vCPUs (AMD EPYC).", "Together these used 38 vCPU-minutes."]}}